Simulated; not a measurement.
{"step": "CH3CH2CH3* → CH3CH2CH2* + H*", "face": "Mo₃Si(110)", "about": "Part of a network of reactions for the thermal atomic layer deposition of Mo3Si on itself. The slab was cut from the crystal at rev-vdW-DF2's lattice (a = 4.891 Å), and is 6.7 Å thick, with its lowest 44% of atoms held and Si outermost. In rev-vdW-DF2 it had the lowest surface energy of 15 endings of 5 low-index faces that aren't polar, each in its smallest cell, at chemical potentials midway between those of the film's equilibria with its two neighbouring solids. In rev-vdW-DF2's tests of this slab with Cl, CO and an adatom, a finer k-mesh than the energies' moved an energy of adsorption by up to 0.008 eV (0.5%), a wider cell (where the site was the same) by 0.005 eV (0.3%), and more held layers by 0.05 eV (3.1%), where the percentages are of those energies' mean size.", "method": "Plane-wave PAW DFT in our DFT code. rev-vdW-DF2 made the structures and vibrations, from starts that learned potentials proposed, and r²SCAN+rVV10, optB88-vdW and RPBE are single points on those structures. optB88-vdW is close kin to rev-vdW-DF2, so their agreement shows little, and RPBE has no dispersion, so it binds large fragments too weakly. A star marks what is adsorbed. Each fragment is alone in its cell on a clean face, where a film that grows is crowded and rough. Energies are electronic, with no zero-point energy unless they say so. The slab is Mo48Si24, with its lowest 32 atoms held, in a cell of 1.35 nm² by 25 Å, with a dipole correction. Its k-mesh is 2×2 shifted for structures and 3×3 shifted for energies, which are extrapolated from a Gaussian smearing of 0.2 eV. Each energy had a search for lower electronic states. rev-vdW-DF2's also tested for a magnet, and the other methods have spin only where it found one. Wavenumbers are with the slab held still, so by the reduced mass the stretch of a bond to one of its atoms is too low, by up to about half where that atom is much the lighter. Reactants and products are each at their lowest found, and apart, from runs that aren't among those timed here. Free molecules and solids were relaxed in rev-vdW-DF2 too, in cells and meshes of their own, and each method has one cutoff for them and the slab. Atoms count as bonded within 1.22 times the sum of their covalent radii plus 0.1 Å, and hollows of different stacking aren't told apart.", "search": "The learned potential PET-MAD began 18 scans and 40 guesses with the bonds half made, and refined the lowest, which it also tried at 24 other places. Another learned potential climbed from 32 copies of the lowest tops. DFT tried 4 of the lowest paths, and a lower one may exist. Moves between sites and conformers are taken to be faster than the step. One calculator jumped between all these structures, which is the likely cause of any warning on its trajectory's energy.", "known_errors": ["Against 15 barriers of small molecules on Ru, Rh, Ir and NiAl, derived from measurements (three are those of functionals that match molecular beams, one of them RPBE), the mean absolute error was 0.41 eV (46% of the mean size) in rev-vdW-DF2, 0.50 (55%) in r²SCAN+rVV10, 0.35 (39%) in optB88-vdW and 0.16 (18%) in RPBE. On average rev-vdW-DF2 put the 7 from the gas 0.56 eV (77%) too low, the 5 splittings on the surface 0.29 eV (31%) too low and the 3 recombinations 0.28 eV (22%) too high. In rev-vdW-DF2, 29 differences between them of over 0.2 eV (0.87 on average) were 58% off, and 86% had the right sign. So rev-vdW-DF2 missed our pass mark (0.2 eV and 25%, with differences under 50% off and 85% right in sign). RPBE met it. Trends between faces are barely tested. No measured case had a halogen, a precursor or a large ligand, or was on Mo or a silicide.", "A random 162 steps were searched again on PET-MAD alone, about three times as hard and from another seed. In rev-vdW-DF2 its top was over 0.1 eV lower (about 14% of a typical barrier) in 24, and that much higher in 11. Only 10 of the lower ones were converged saddles that lead to the products, and those were at most 0.5 eV lower.", "As a test of the program alone, VASP made r²SCAN+rVV10 single points on the same structures for 1099 steps of smaller fragments without spin. Its barriers differed from our DFT code's by a mean 0.004 eV (0.6% of their mean size), and by at most 0.03."], "outcome": "The top is a saddle that was converged on DFT's forces, with a negative curvature along its mode. DFT relaxations from its two sides gave the structures before and after it. Those could stop at 0.05 eV/Å, so either may be a shelf and no true minimum.", "top_above_the_reactants_eV": {"rev-vdW-DF2": 1.11, "r²SCAN+rVV10": 1.18, "optB88-vdW": 1.16, "RPBE": 1.36, "range": "0.25 eV, 21% of their mean size (0.07 eV without RPBE)"}, "top_above_the_free_molecule_eV": {"rev-vdW-DF2": 0.74, "r²SCAN+rVV10": 0.79, "optB88-vdW": 0.73, "RPBE": 1.56, "range": "0.83 eV, 87% of their mean size (0.06 eV without RPBE)", "signs": "agree"}, "reaction_energy_eV": {"rev-vdW-DF2": 0.2, "r²SCAN+rVV10": 0.18, "optB88-vdW": 0.29, "RPBE": 0.48, "range": "0.30 eV, 104% of their mean size (0.11 eV without RPBE)", "signs": "agree"}, "rates": {"about": "By transition-state theory, at kT/h over the highest in free energy of the top and the two sides, with no tunnelling, diffusion or count of equivalent paths. Where two fragments meet, a constant is per site, and is to be multiplied by both coverages. The adsorbate's atoms vibrate harmonically on a rigid slab, with imaginary modes and those under 50 cm⁻¹ raised to that, which understates the entropy of what is loosely bound.", "°C": [200, 300, 400], "forward": {"rev-vdW-DF2_zero_point_change_to_the_top_eV": -0.11, "rev-vdW-DF2_prefactor_over_the_top_at_300_°C_per_s": "2.7e+11", "log10_rate_constant_per_s": {"rev-vdW-DF2": [0.8, 2.7, 4.0], "r²SCAN+rVV10": [0.0, 2.0, 3.4], "optB88-vdW": [0.3, 2.2, 3.6], "RPBE": [-1.8, 0.5, 2.1], "range": [2.6, 2.2, 1.9], "range_without_RPBE": [0.8, 0.7, 0.6]}}, "backward": {"rev-vdW-DF2_zero_point_change_to_the_top_eV": -0.02, "rev-vdW-DF2_prefactor_over_the_top_at_300_°C_per_s": "8.5e+12", "log10_rate_constant_per_s": {"rev-vdW-DF2": [3.4, 5.1, 6.3], "r²SCAN+rVV10": [2.3, 4.2, 5.6], "optB88-vdW": [3.8, 5.4, 6.6], "RPBE": [3.7, 5.4, 6.6], "range": [1.5, 1.2, 1.0], "range_without_RPBE": [1.5, 1.2, 1.0]}}, "from_the_gas": {"about": "Of an ideal gas that is trapped at every collision, and then either leaves or takes this step, on 15 sites a nm².", "collisions_per_site_and_s_at_10_Pa": [12000.0, 11000.0, 10000.0], "log10_chance_per_collision": {"rev-vdW-DF2": [-10.9, -9.6, -8.6], "r²SCAN+rVV10": [-11.4, -10.0, -9.0], "optB88-vdW": [-10.8, -9.5, -8.5], "RPBE": [-19.6, -16.8, -14.7], "range": [8.8, 7.3, 6.2], "range_without_RPBE": [0.6, 0.5, 0.5]}}}, "in_rev-vdW-DF2": {"apart": {"CH3CH2CH3*": "no bond to the slab", "CH3CH2CH2*": "C to 1 Si", "H*": "H to 3 Mo"}, "along_the_path": {"before": {"eV_against_the_top_on_the_structures_mesh": -1.08, "parting_C8–H9_Å": 1.11, "bonded": "no bond to the slab"}, "top": {"eV_against_the_top_on_the_structures_mesh": 0.0, "parting_C8–H9_Å": 1.76, "bonded": "C to 1 Mo; H to 1 Mo and 1 Si"}, "after": {"eV_against_the_top_on_the_structures_mesh": -0.01, "parting_C8–H9_Å": 2.02, "bonded": "C to 1 Mo; H to 1 Mo and 1 Si"}}, "at_the_top": {"bonds_to_the_slab_Å": {"C8–Mo(s)": [2.41], "H9–Si(s)": [1.7], "H9–Mo(s)": [1.82]}, "own_bonds_Å": {"C1–C5": 1.53, "C5–C8": 1.53}, "bader_charge_e": -0.63, "bader_charges_e": {"C1": 0.02, "C5": 0.06, "C8": -0.23}, "work_function_eV": {"clean": 4.7, "with_it": 4.56}, "d_band_centre_of_the_bonded_atoms_when_clean_eV": -0.28, "largest_move_of_a_slab_atom_Å": 0.26, "wavenumbers_cm-1": "218i 47 72 103 176 256 269 389 400 621 757 854 876 993 997 1045 1119 1163 1253 1313 1356 1408 1418 1442 1446 1519 2889 2923 2925 2943 2981 2999 3006", "structure_Å": "C1 0.00 0.00 3.03; H2 0.64 0.63 3.67; H3 -0.16 0.55 2.10; H4 -0.98 -0.10 3.54; C5 0.64 -1.37 2.79; H6 1.60 -1.23 2.27; H7 0.90 -1.81 3.77; C8 -0.24 -2.38 2.05; H9 -1.06 -1.24 1.00; H10 -1.24 -2.42 2.50; H11 0.19 -3.39 2.14; Mo(s) -0.36 -2.24 -0.35; Si(s) -2.05 -0.31 -0.03"}}, "notes": ["In RPBE the reactant lies above the free molecule at this structure, so that method's rates here mean little.", "No barrier was sought between the gas and its adsorbed state."], "run_times": ["a search for a fragment's poses with the learned potential PET-MAD (83 atoms): 372 s on 16 vCPUs (AMD EPYC).", "a search for a step's saddles with the learned potential PET-MAD (83 atoms): 929 s on 16 vCPUs (AMD EPYC).", "rev-vdW-DF2 search for a saddle and its ends in our DFT code, with the learned potential PET-MAD choosing the steps, 2 runs (83 atoms): 393 to 742 s each on 16 vCPUs (AMD EPYC).", "rev-vdW-DF2 relaxation of a slab in our DFT code (72 atoms): 31 s on 16 vCPUs (AMD EPYC).", "rev-vdW-DF2 single point on a slab in our DFT code, with a search for lower electronic states, 3 runs (72 to 83 atoms): 15 to 301 s each on 16 vCPUs (AMD EPYC).", "r²SCAN+rVV10 single point on a slab in our DFT code, with a search for lower electronic states, 2 runs (72 to 83 atoms): 108 to 271 s each on 16 vCPUs (AMD EPYC, Intel Xeon).", "optB88-vdW single point on a slab in our DFT code, with a search for lower electronic states, 2 runs (72 to 83 atoms): 43 to 50 s each on 16 vCPUs (AMD EPYC).", "RPBE single point on a slab in our DFT code, with a search for lower electronic states, 2 runs (72 to 83 atoms): 35 to 150 s each on 16 vCPUs (AMD EPYC, Intel Xeon).", "searches for saddles and their ends with a learned potential, and not DFT (83 atoms): 7 s on one shared H100.", "rev-vdW-DF2 force constants of an adsorbate by finite differences in our DFT code, 2 runs (83 atoms): 848 to 889 s each on 16 vCPUs (AMD EPYC, Intel Xeon)."]}